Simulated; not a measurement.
{"formula": "LiB2N2H11", "space_group": "P2_1/c", "property": "electronic permittivity and Born charges", "method": {"name": "HSE06 perturbation theory, with the ions held, on the structure from r²SCAN+rVV10", "program": "dft", "known_error": "In our tests of HSE06 on 19 crystals without moments, the electronic permittivity was typically 2% from the measured one, and at worst 35% too low, but no tested crystal was molecular or hydrogen-bonded."}, "notes": ["The indices and the reflectance, at normal incidence, hold well below the gap and above the vibrations, and the polarisability is by Clausius and Mossotti's relation. A single permittivity is a mean over directions, and the single index and the reflectance follow from the mean electronic permittivity. The principal indices are listed lowest first, and the birefringence is their spread.", "Tensors have x along a and y in the plane of a and b, and a Born tensor is that of the atom at its site's listed position, with a row for each direction of the field. An element's sites are numbered in the structure's order.", "The structure's stability wasn't tested in HSE06.", "The remaining notes are on the crystal's structure and ground state.", "The gap in r²SCAN+rVV10 is typically 20 to 30% too narrow, by our tests."], "structure": {"cell": {"a": 6.765, "b": 14.346, "c": 5.021, "beta": 99.48}, "sites": [["Li", "4e", 0.0903, 0.0828, 0.1999], ["B", "4e", 0.0611, 0.587, 0.7746], ["B", "4e", 0.4291, 0.1445, 0.0994], ["N", "4e", 0.0038, 0.6516, 0.9945], ["N", "4e", 0.4554, 0.1237, 0.7967], ["H", "4e", 0.0828, 0.2055, 0.5883], ["H", "4e", 0.0827, 0.0367, 0.821], ["H", "4e", 0.1185, 0.6282, 0.5842], ["H", "4e", 0.129, 0.6834, 0.0942], ["H", "4e", 0.1971, 0.5344, 0.8751], ["H", "4e", 0.2746, 0.1891, 0.0933], ["H", "4e", 0.344, 0.0818, 0.7011], ["H", "4e", 0.4105, 0.5925, 0.7158], ["H", "4e", 0.419, 0.0707, 0.2159], ["H", "4e", 0.4278, 0.6893, 0.2921], ["H", "4e", 0.4528, 0.1842, 0.6884]], "relaxed_in": "r²SCAN+rVV10", "starting_structure": "a calculated one from the Materials Project"}, "values": {"electronic_permittivity": 2.46, "refractive_index": 1.57, "principal_refractive_indices": [1.557, 1.567, 1.579], "birefringence": 0.023, "reflectance_below_the_gap": 0.049, "electronic_polarisability_Å3_per_formula_unit": 9.38, "electronic_permittivity_tensor": [[2.49, 0, 0], [0, 2.46, 0], [0, 0, 2.42]], "born_charges_e": [{"site": "Li", "mean": 0.97, "tensor": [[0.88, 0.11, -0.01], [0.15, 0.97, -0.05], [-0.02, 0, 1.05]]}, {"site": "B1", "mean": 0.7, "tensor": [[0.53, -0.11, -0.13], [-0.08, 0.73, 0.15], [-0.11, 0.25, 0.84]]}, {"site": "B2", "mean": 0.59, "tensor": [[0.51, 0.02, -0.12], [-0.03, 0.45, 0.06], [-0.1, 0.07, 0.81]]}, {"site": "N1", "mean": -1.0, "tensor": [[-0.85, 0.14, 0.27], [0.13, -0.9, -0.22], [0.31, -0.23, -1.23]]}, {"site": "N2", "mean": -0.68, "tensor": [[-0.69, 0.06, 0.15], [0.06, -0.57, -0.02], [0.17, -0.06, -0.78]]}, {"site": "H1", "mean": 0.22, "tensor": [[0.3, -0.04, -0.07], [0, 0.17, -0.05], [-0.05, -0.02, 0.19]]}, {"site": "H2", "mean": -0.39, "tensor": [[-0.46, 0.13, -0.07], [0.17, -0.37, 0.11], [-0.14, 0.13, -0.34]]}, {"site": "H3", "mean": -0.4, "tensor": [[-0.32, -0.09, 0.15], [-0.05, -0.32, 0.07], [0.14, 0.15, -0.56]]}, {"site": "H4", "mean": 0.25, "tensor": [[0.24, -0.05, 0.02], [-0.04, 0.17, -0.06], [-0.03, -0.11, 0.33]]}, {"site": "H5", "mean": -0.39, "tensor": [[-0.44, 0.19, -0.15], [0.22, -0.44, 0.13], [-0.06, 0.07, -0.27]]}, {"site": "H6", "mean": -0.34, "tensor": [[-0.5, 0.16, -0.04], [0.17, -0.3, 0.03], [0.03, -0.03, -0.21]]}, {"site": "H7", "mean": 0.34, "tensor": [[0.46, 0.06, -0.01], [0.04, 0.28, 0], [0.03, 0.01, 0.27]]}, {"site": "H8", "mean": 0.41, "tensor": [[0.72, 0.13, 0], [0.11, 0.31, 0.02], [-0.05, 0, 0.21]]}, {"site": "H9", "mean": -0.33, "tensor": [[-0.2, -0.08, 0.07], [-0.03, -0.49, 0.1], [0.05, 0.15, -0.28]]}, {"site": "H10", "mean": -0.33, "tensor": [[-0.4, 0.15, -0.06], [0.18, -0.29, 0.08], [-0.14, 0.13, -0.28]]}, {"site": "H11", "mean": 0.36, "tensor": [[0.24, 0.01, 0.01], [0.02, 0.59, -0.05], [-0.01, -0.09, 0.26]]}]}, "ground_state": {"method": "r²SCAN+rVV10", "program": "dft", "energy_above_hull_meV_per_atom": 42, "magnetic_order": "none"}, "run_times": {"this_property": ["HSE06 single point (64 atoms, 6 k-points): 10 s on 16 vCPUs (AMD EPYC).", "HSE06 DFPT permittivity and Born charges with their ground state (64 atoms, 6 k-points, further k-points of its own for the field's response): 2.4 min on 16 vCPUs (Intel Xeon).", "Together these used 40 vCPU-minutes."]}}